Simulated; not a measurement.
{"formula": "SrScGe", "space_group": "P4/nmm", "property": "optical response and colour of a metal", "method": {"name": "r²SCAN", "program": "dft", "known_error": "In our tests on 21 metals, its reflectance near 633 nm missed the measured one by 4 percentage points in the median, but by 19 to 28 in copper, TiN and AuAl₂, and in an earlier test by 38 in VN."}, "notes": ["The spectrum is that of independent particles, without local fields or spin–orbit coupling. The free electrons' damping isn't calculated, but taken as 0.1 eV. The transitions between bands are smeared by 0.1 eV, and their lifetimes, which would smooth peaks and dips, are left out.", "A reflectance is a flat surface's at normal incidence, and the colour is that of its mirror reflection in daylight. They and ε are means over polarisations. The film is free-standing and has that mean ε, and the sunlight is AM1.5G. The sphere is far smaller than the wavelength, and a value for a range is a mean over photon energy.", "These are the figures of the magnetic order that is given, and can change much with that order. The plasma energy and colour can be far off if the moments are false.", "The remaining notes are on the crystal's structure and ground state.", "r²SCAN can give a metal moments that are too large, or that the real one lacks, and can choose the wrong order."], "caution": "Some of these results are doubtful; see the notes after them.", "values": {"unscreened_plasma_energy_of_free_electrons_eV": null, "polarisation_of_plasmon_and_onset": "none, as they are those of the mean ε", "lowest_plasmon_eV": null, "interband_onset_eV": null, "reflectance_percent": {"450 nm": 39, "550 nm": 43, "633 nm": 45, "650 nm": 45}, "permittivity_at_633_nm": {"ε1": 11, "ε2": 16}, "interband_ε2": {"0.5 eV": 10, "0.75 eV": 9.0, "1 eV": 9.8, "1.25 eV": 6.7, "1.5 eV": 8.3, "2 eV": 16, "3 eV": 11, "5 eV": 5.3}, "colour_CIELAB": {"L*": 72, "a*": 0, "b*": 4, "C*": 4}, "sunlight_absorbed_by_an_opaque_piece_percent": 60, "daylight_through_a_10_nm_film_percent": 30, "width_of_hyperbolic_range_eV": 0.0, "absorption_of_a_small_sphere_in_water_um2_per_um3": {"400 to 700 nm": 14, "700 to 1350 nm": 3.6}, "mean_interband_ε2_from_800_to_2500_nm": 8.6}, "structure": {"origin_choice": 2, "cell": {"a": 4.543, "c": 7.994}, "sites": [["Sr", "2c", 0.25, 0.25, 0.3512], ["Sc", "2a", 0.75, 0.25, 0], ["Ge", "2c", 0.25, 0.25, 0.7811]], "relaxed_in": "r²SCAN", "starting_structure": "a calculated one from the Alexandria database"}, "ground_state": {"method": "r²SCAN", "program": "dft", "energy_above_hull_meV_per_atom": 36, "magnetic_order": "ferromagnetic", "kind_of_order_is_decided_in_this_method": false}, "notes_on_the_results": {"notes": ["In this method it is a semimetal, whose few free carriers depend on how the Fermi level is smeared. Their plasma energy comes out about 0.8 eV (0.9 across c and 0.5 along c), which is too rough to count as a value, and the plasmon gets none either.", "Up to 8 eV, the mean ε₂ of the transitions between bands has local peaks of 16 at 2.0 eV and 6.9 at 5.7 eV. It is already over 1 at 0.3 eV, the lowest energy that is looked at, so no onset is given.", "At 633 nm, depending on the polarisation, it reflects 44% across c and 47% along c, a contrast of 4 points by the unrounded values.", "The absorption of a small sphere of it in water has no strong, clear peak between 0.5 and 5 eV, but rises to 78 μm² per μm³ by 5 eV. The sphere's plasmon needs ε₁ near −3.5 and a small ε₂.", "From 4.69 eV to 5.36 eV, ε₁ is negative for one polarisation and positive for another, and that is the widest of several such stretches. But to count as hyperbolic it has to be larger in size than ε₂ in both, and no such range is 0.05 eV wide. Within that stretch it comes nearest at 5.06 eV, where ε is −0.86 + 5.0i across c and 0.94 + 5.7i along c.", "The remaining notes are on the crystal's structure and ground state.", "The magnetic order is undecided, since the lowest states are too close to rank with confidence."]}, "run_times": {"this_property": ["r²SCAN single point with independent-particle optics (6 atoms, 512 k-points, 103 bands, k·p interpolation between the k-points, spin-polarised): 2.1 min on 4 vCPUs (AMD EPYC)."]}}